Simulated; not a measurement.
{"formula": "Zr6AlC4", "space_group": "Cmcm", "property": "plasma frequency and Fermi velocity", "method": {"name": "r²SCAN", "program": "The DFT code and BoltzTraP2 26.3.1", "known_error": "In our tests on 28 metals, its plasma frequencies missed the measured ones by 13% in the median and were mostly too high, most of all in the magnets Fe and FeSn, at 1.7 and 2.6 times the measured."}, "notes": ["BoltzTraP2 interpolated the bands from 309 irreducible k-points. The sums over the Fermi surface are at 300 K, without spin–orbit coupling. The plasma frequency is Drude's, unscreened. All electrons are taken to have one mean free path λ, which isn't calculated. Correlations that make electrons heavier are left out."], "values": {"plasma_frequency_eV": 2.93, "rms_fermi_velocity_1e5_m_per_s": 3.54, "resistivity_times_mean_free_path_1e-16_ohm_m2": 22.8, "lowest_plasma_frequency_eV": 1.85, "highest_plasma_frequency_eV": 3.73, "resistivity_times_mean_free_path_along_best_axis_1e-16_ohm_m2": 15.4, "resistivity_times_mean_free_path_along_worst_axis_1e-16_ohm_m2": 43.9}, "structure": {"cell": {"a": 3.387, "b": 11.267, "c": 17.746}, "sites": [["Zr", "4a", 0, 0, 0], ["Zr", "4c", 0, 0.1442, 0.25], ["Zr", "8f", 0, 0.2745, 0.5779], ["Zr", "8f", 0, 0.4627, 0.1481], ["Al", "4c", 0, 0.839, 0.25], ["C", "8f", 0, 0.0889, 0.1218], ["C", "8f", 0, 0.3611, 0.0396]], "relaxed_in": "r²SCAN", "starting_structure": "a calculated one from the Alexandria database"}, "ground_state": {"method": "r²SCAN", "program": "dft", "energy_above_hull_meV_per_atom": 25, "magnetic_order": "none"}, "notes_on_the_results": {"notes": ["The plasma frequency is 3.73 eV along a, 2.89 along b and 1.85 along c, with a root mean square of 2.93.", "The resistivity times λ is 15.4 × 10⁻¹⁶ Ω m² along a, 22.6 along b and 43.9 along c, with a harmonic mean of 22.8."]}, "run_times": {"this_property": ["r²SCAN single point with band energies, 5 runs (22 atoms, 160 k-points): from 14 s (bands at 54 k-points) to 40 s (bands at 320 k-points) on 16 vCPUs (AMD EPYC), summing to 2.4 min.", "BoltzTraP2, band interpolation and Boltzmann transport, 3 runs (22 atoms, 8 bands): from 3 s (54 irreducible k-points) to 3 s (309 irreducible k-points) on 4 vCPUs (Intel Xeon), summing to 9 s.", "Together these used 39 vCPU-minutes."]}}